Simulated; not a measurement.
{"material": "amorphous Sb₃₂Se₆₈", "family": "infrared chalcogenide glasses", "design": {"base": "Se", "second": "Sb", "second_percent": 32, "third": null, "third_percent": 0, "fourth": null, "fourth_percent": 0}, "nominal_atomic_percent": {"Sb": 32.0, "Se": 68.0}, "method": "One cell of this glass, which learned potentials quenched from the melt and DFT then relaxed. One cell's values scatter about the glass's. The melts were cooled under a load, which was chosen to bring six trial glasses near their measured densities. So fast a quench leaves more disorder than a real glass has, and the composition may really crystallise or unmix. VASP then calculated the cells in r²SCAN+rVV10 at one k-point, without spin. A cell counts as relaxed if no force is over 0.15 eV/Å. A learned potential proposes how the ions follow a strain or a field, and directions in which it slides are pinned. That can leave one cell's modulus a fifth too high. The moduli are Voigt's averages, an upper bound. Neighbours are counted within 0.4 Å of the sum of their covalent radii but not across four-membered rings, and their means are over the atoms. The mean bond length averages each kind of bond's median. The formation energy is from the elements' crystals and molecules, whose runs had their own cutoff and k-meshes, with no correction. The electrons' responses are plain r²SCAN's. The spectrum is of independent electrons on a finer mesh, with the empty bands raised by HSE06's shift. Tauc's line is fitted where α is 100,000 to 400,000 per cm. The index is at 1550 nm, from that spectrum alone. The index leaves out the defects' absorption, below the Tauc gap or under 0.25 eV in r²SCAN. A nearly gapless cell's index can be a fifth from the others'.", "check_against_measurements": {"summary": "Against measurements on chalcogenide films and glasses, this method's mean error, and its root-mean-square error in a change, were: density 3% low and 4% (32 cases, and 1 with no value); Young's modulus 14% low and 20% (32 cases); index 7% high and 11% (18 cases); dielectric constant κ 4% high and 24% (8 cases, and 2 with no value); Tauc gap 22% low and 29% (27 cases). Over amorphous materials of all sorts, they were 1% high and 2% for 50 bond lengths, and 1% high and 13% for 53 coordination numbers. Between like materials the Tauc gap did no better than predicting no change. There were too few cases to judge dielectric constant κ. No formation energy or thermal conductivity was compared.", "properties": {"density": {"bar": "met", "least_change_taken_as_resolved": "10%"}, "Young's modulus": {"bar": "missed, with an error in a change of 20%, against a bar of 13% and 44% for predicting no change", "least_change_taken_as_resolved": "22%"}, "refractive index": {"bar": "missed, with an error in a change of 11%, against a bar of 3.5% and 22% for predicting no change", "least_change_taken_as_resolved": "13%"}, "mean bond length": {"bar": "missed, with an error in a change of 2.7% among films, against a bar of 2% and 22% for predicting no change", "least_change_taken_as_resolved": "4%"}, "mean coordination number": {"bar": "missed, with an error in a change of 13% (15% among films), against a bar of 10% and 69% for predicting no change", "least_change_taken_as_resolved": "17%"}}, "failed": {"Tauc gap, between like materials": "an error in a change of 29%, against a bar of 9% and 24% for predicting no change"}}, "atoms_in_the_cell": {"Sb": 32, "Se": 68}, "density_g_per_cm3": 5.128, "youngs_modulus_gpa": 21.691, "mean_bond_length_angstrom": 2.595, "formation_energy_ev_per_atom": -0.117, "bulk_modulus_gpa": 17.308, "shear_modulus_gpa": 8.4, "failures": [], "structure_from_the_learned_potential": {"cubic_cell_side_angstrom": 14.233, "positions_angstrom": {"Sb": [[6.747, 6.888, 5.111], [4.296, 12.983, 12.556], [10.574, 2.954, 13.891], [12.295, 1.338, 7.159], [11.327, 13.075, 11.616], [6.382, 0.733, 0.813], [4.886, 10.754, 6.628], [1.896, 10.648, 11.451], [8.126, 1.754, 11.057], [7.423, 12.372, 9.649], [2.656, 9.197, 0.896], [2.05, 6.344, 12.299], [7.399, 3.641, 2.726], [10.818, 8.015, 4.231], [8.991, 6.271, 14.066], [0.806, 5.537, 8.323], [0.375, 13.148, 9.273], [10.923, 8.642, 10.452], [10.072, 12.561, 6.79], [2.694, 3.671, 1.136], [5.691, 8.967, 2.054], [4.329, 0.586, 3.772], [6.939, 0.827, 7.128], [12.858, 0.811, 2.03], [13.644, 6.976, 1.874], [1.962, 1.983, 11.317], [5.472, 4.397, 11.564], [11.835, 4.742, 9.386], [14.122, 10.568, 3.089], [9.969, 4.514, 5.587], [1.397, 2.623, 4.703], [7.841, 6.717, 9.336]], "Se": [[5.265, 10.343, 9.492], [5.165, 6.538, 7.199], [2.212, 0.784, 8.981], [0.773, 8.384, 13.556], [1.209, 0.393, 2.625], [0.207, 8.432, 9.704], [12.697, 6.234, 7.39], [9.308, 0.167, 9.343], [4.097, 4.52, 6.811], [12.146, 9.694, 5.713], [4.176, 3.182, 3.497], [12.281, 12.554, 1.22], [5.066, 12.777, 0.853], [1.443, 10.552, 6.739], [7.395, 3.848, 5.373], [5.757, 6.929, 10.895], [6.896, 0.419, 3.356], [0.622, 3.994, 2.639], [7.467, 12.614, 6.278], [13.104, 12.02, 13.324], [8.719, 5.919, 2.562], [2.435, 1.11, 0.698], [13.687, 13.303, 6.805], [6.967, 9.412, 5.939], [1.989, 12.136, 4.915], [13.046, 1.746, 13.934], [4.211, 6.113, 14.179], [2.533, 8.365, 9.932], [3.015, 8.898, 6.404], [13.011, 2.735, 5.096], [0.781, 4.434, 13.496], [10.854, 9.033, 13.025], [8.369, 8.976, 2.083], [14.073, 3.22, 8.969], [7.029, 3.624, 9.54], [4.301, 1.591, 12.536], [10.97, 11.426, 4.615], [12.218, 9.172, 1.795], [10.041, 3.419, 7.948], [8.581, 9.305, 9.583], [3.589, 11.96, 9.756], [10.613, 2.568, 11.31], [9.597, 6.932, 6.467], [9.677, 6.15, 11.044], [3.948, 11.292, 4.048], [4.036, 10.222, 12.862], [8.887, 0.034, 0.181], [8.855, 10.411, 12.965], [7.8, 3.971, 13.69], [5.764, 0.121, 9.356], [5.949, 7.704, 13.99], [9.929, 2.784, 2.681], [7.056, 12.614, 12.22], [1.505, 11.437, 1.222], [12.561, 6.128, 4.116], [11.493, 5.387, 13.995], [4.43, 0.581, 6.336], [4.776, 6.946, 3.349], [1.642, 13.226, 12.511], [10.286, 0.572, 5.572], [8.748, 11.023, 0.998], [1.286, 8.289, 3.289], [2.0, 5.138, 5.881], [12.99, 0.524, 10.481], [9.802, 0.432, 2.346], [11.875, 11.273, 9.908], [13.772, 6.566, 11.03], [3.101, 4.212, 10.298]]}}, "structure_relaxed_by_dft": {"cubic_cell_side_angstrom": 14.424, "positions_angstrom": {"Sb": [[6.739, 7.111, 5.23], [4.41, 12.969, 12.833], [10.676, 2.866, 14.179], [12.547, 1.558, 7.276], [11.304, 13.413, 11.5], [6.522, 0.682, 0.822], [4.918, 10.893, 6.664], [1.964, 10.449, 11.671], [8.146, 1.686, 11.304], [7.382, 12.462, 9.699], [2.65, 9.067, 0.977], [2.124, 6.295, 12.483], [7.624, 3.659, 2.832], [10.998, 8.214, 4.364], [9.087, 6.18, 14.392], [0.757, 5.568, 8.333], [0.27, 13.34, 9.457], [11.249, 8.932, 10.476], [10.221, 12.843, 6.806], [2.722, 3.626, 1.084], [5.742, 9.222, 1.985], [4.359, 0.814, 3.793], [6.971, 0.883, 7.198], [13.179, 0.816, 2.046], [13.749, 7.046, 1.954], [2.055, 2.202, 11.526], [5.597, 4.432, 11.775], [11.882, 4.674, 9.623], [14.268, 10.803, 2.906], [10.111, 4.698, 5.79], [1.307, 2.882, 4.78], [8.116, 6.774, 9.418]], "Se": [[5.182, 10.554, 9.436], [5.067, 6.644, 7.249], [2.343, 0.52, 9.427], [0.799, 8.367, 13.726], [1.251, 0.261, 2.49], [0.303, 8.44, 9.732], [12.721, 6.223, 7.673], [9.413, 0.045, 9.628], [3.933, 4.673, 6.789], [12.345, 10.014, 5.705], [4.186, 3.383, 3.411], [12.719, 12.689, 1.17], [5.272, 12.883, 0.92], [1.547, 10.903, 6.958], [7.578, 3.972, 5.464], [6.118, 6.944, 11.094], [6.925, 0.593, 3.407], [0.555, 3.911, 2.507], [7.581, 12.883, 6.377], [13.451, 12.208, 13.353], [8.877, 5.976, 2.629], [2.543, 1.052, 0.614], [13.904, 13.746, 6.953], [7.042, 9.469, 6.381], [1.921, 12.436, 5.052], [13.138, 1.69, 14.086], [4.394, 6.051, 0.048], [2.633, 8.458, 10.066], [2.973, 9.132, 6.506], [13.141, 2.891, 5.123], [0.703, 4.39, 13.492], [11.181, 9.297, 13.06], [8.387, 9.157, 2.199], [0.274, 3.086, 8.768], [7.205, 3.635, 9.796], [4.357, 1.677, 12.748], [11.046, 11.672, 4.608], [12.413, 9.316, 1.73], [10.046, 3.516, 8.137], [8.82, 9.357, 9.693], [3.533, 12.131, 10.028], [10.64, 2.476, 11.565], [9.741, 7.163, 6.559], [10.102, 6.221, 11.008], [3.721, 11.538, 4.008], [4.136, 10.281, 13.103], [9.073, 14.399, 0.319], [8.969, 10.274, 13.114], [7.847, 3.948, 13.942], [5.851, 0.103, 9.463], [6.08, 7.67, 14.286], [10.116, 2.705, 2.796], [6.959, 12.63, 12.311], [1.768, 11.456, 1.235], [12.77, 6.339, 4.287], [11.572, 5.32, 14.284], [4.489, 0.793, 6.384], [4.746, 7.454, 3.563], [1.033, 13.265, 12.803], [10.427, 0.719, 5.732], [8.87, 11.07, 0.885], [1.21, 8.39, 3.263], [1.884, 5.381, 5.718], [13.09, 0.629, 10.562], [9.96, 0.334, 2.472], [11.957, 11.543, 9.87], [14.201, 6.467, 11.059], [3.246, 4.335, 10.429]]}}, "run_times": ["melt and quench on a learned NEP in LAMMPS, and an anneal on PET-MAD-S 1.6, 6 runs (100 atoms): 782 to 1,170 s each on 4 vCPUs (AMD EPYC, Intel Xeon).", "r²SCAN+rVV10 relaxation in VASP, 6 runs (100 atoms): 600 to 2,196 s each on 16 vCPUs (AMD EPYC, Intel Xeon).", "r²SCAN response to a field in VASP, with no result, 2 runs: 106 to 113 s each on 16 vCPUs (AMD EPYC).", "r²SCAN+rVV10 elastic constants in VASP, 6 runs (100 atoms): 681 to 1,210 s each on 16 vCPUs (AMD EPYC, Intel Xeon).", "HSE06 levels in VASP, 4 runs (100 atoms): 150 to 297 s each on 16 vCPUs (AMD EPYC, Intel Xeon).", "r²SCAN optical spectrum in VASP, 4 runs (100 atoms): 413 to 516 s each on 16 vCPUs (Intel Xeon).", "r²SCAN response to a field in VASP, 2 runs (100 atoms): 1,570 to 2,006 s each on 16 vCPUs (Intel Xeon).", "r²SCAN+rVV10 force constants in VASP, 2 runs (100 atoms): 392 to 507 s each on 16 vCPUs (Intel Xeon)."]}